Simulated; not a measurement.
{"formula": "(C4H6O2N2)(C4H4O4)", "space_group": "P-1", "property": "band gap", "method": {"name": "HSE06, without phonons or spin–orbit coupling, but for the values that name the coupling", "program": "dft", "known_error": ""}, "notes": ["HSE06's band edges were sought on its k-mesh, at points where the ground state's bands lie at or near their edges, and where its own levels pointed to a narrower gap. So a place that symmetry doesn't fix is usually taken from those bands, and is only rough.", "Coordinates of k are in the reciprocal axes of the conventional cell."], "values": {"band_gap_eV": 3.96, "gap_type": "indirect", "valence_top_at": "near k = (0.12, 0.13, 0.08)", "conduction_bottom_at": "zone-boundary point k = (0.5, −0.5, 0)", "least_direct_gap_eV": 4.09, "least_direct_gap_at": "zone-boundary point k = (0.5, −0.5, 0)", "band_gap_with_spin_orbit_eV": 3.96}, "structure": {"cell": {"a": 5.821, "b": 6.535, "c": 7.252, "alpha": 110, "beta": 91.13, "gamma": 117.64}, "sites": [["C", "2i", 0.0101, 0.4158, 0.1595], ["C", "2i", 0.1332, 0.3585, 0.9836], ["C", "2i", 0.3409, 0.1524, 0.3994], ["C", "2i", 0.4284, 0.0568, 0.5273], ["H", "2i", 0.1381, 0.7648, 0.8395], ["H", "2i", 0.1617, 0.5084, 0.2966], ["H", "2i", 0.1818, 0.3793, 0.7151], ["H", "2i", 0.3292, 0.1707, 0.1376], ["H", "2i", 0.3707, 0.0877, 0.6716], ["O", "2i", 0.2215, 0.2673, 0.4591], ["O", "2i", 0.2482, 0.2353, 0.9718], ["O", "2i", 0.4015, 0.1068, 0.2217], ["N", "2i", 0.1101, 0.434, 0.84]], "relaxed_in": "r²SCAN+rVV10", "starting_structure": "a measured one from the Crystallography Open Database"}, "ground_state": {"method": "r²SCAN+rVV10", "program": "dft", "energy_above_hull_meV_per_atom": 178, "band_gap_eV": 2.85, "magnetic_order": "none"}, "notes_on_the_results": {"notes": ["Spin–orbit coupling doesn't change the gap in r²SCAN on this structure, and so is taken not to change HSE06's.", "The remaining notes are on the crystal's structure and ground state.", "Its volume ends 5% smaller than in the measured structure from which it began. The calculation leaves out thermal and zero-point expansion."]}, "run_times": {"this_property": ["HSE06 single point with band energies (26 atoms, 48 k-points, bands at 6 k-points): 17 s on 16 vCPUs (AMD EPYC).", "r²SCAN single point (26 atoms, 48 k-points): 7 s on 4 vCPUs (AMD EPYC).", "r²SCAN single point (26 atoms, 192 k-points): 12 s on 16 vCPUs (AMD EPYC).", "r²SCAN single point with band energies, 2 runs (26 atoms, 48 k-points): 7 s (bands at 37 k-points) and 10 s (bands at 175 k-points) on 16 vCPUs (AMD EPYC).", "r²SCAN+SOC single point with band energies (26 atoms, 48 k-points, with a search for the band edges over many further k-points): 13 s on 16 vCPUs (AMD EPYC).", "Together these used 16 vCPU-minutes.", "Of these, the runs added for a study of the band edges with spin–orbit coupling (methods run: r²SCAN, r²SCAN+SOC) used 12 vCPU-minutes.", "A calculation may also rest on runs that weren't added for it."]}}